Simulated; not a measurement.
{"series": "On the fivefold site of the (01-12) face of a trifluoride of corner-sharing octahedra, Sn(acac)₂ hands one acac to a metal atom, and leaves with one of the surface's halogen atoms", "what_changes": "the compound", "about": "These values are gathered from the members' own records, and the series may have further members that aren't given here. A pair of members is compared in the methods that have both. The methods disagree on it if two put it in opposite orders, each by more than any stated margin, and it's otherwise too close to tell if one is within that margin. Signs are counted likewise. A percentage is null where the mean size is within the margin. Agreement between methods doesn't show that they're right.", "quantities": [{"quantity": "the reaction energy, in eV", "methods_and_checks": ["A model of a step in thermal atomic layer etching. Materials and reagents are varied systematically, so this pair needn't be a known or workable etch. A star marks what is bound to the surface. Each gas is the one written molecule, though some would condense or form dimers, as those of Al and Ga do strongly. Plane-wave PAW DFT on slabs in the DFT code, with no zero-point terms. A learned potential proposed the structures, r²SCAN+rVV10 converged them, and any other method is a single point on those. This sort missed our check against the temperatures at which chlorosilanes begin to exchange Cl for F on fluoride powders, which tests only an order. Over 14 cases, the path's highest point over the free reagent in r²SCAN+rVV10 put 16 of 22 like pairs (73%) in the measured order, where the mark was 75% and chance gives 50%. No other reagent or sort of surface was tested. Si(CH₃)₄, which doesn't react, lay above SiCl₄ on 5 of the 5 fluorides that have both values, where the mark was 5 of 6. No single step's measured barrier was found. RPBE has no dispersion term, so can put a state that dispersion binds, as it does a large adsorbed molecule, far too high. The methods' agreement is therefore also counted without it. A search with twice the effort and another seed led DFT to a highest saddle or a product over 0.1 eV lower in 8 of 28 repeated cases (by up to 1.19 eV), and to another sort of outcome in 3. On bare oxides alone, it found a lower one in 4 of 7. "], "members": [{"member": "AlF₃", "note": "F* + Sn(acac)₂ → acac* + SnF(acac). acac is acetylacetonate. Its own record lists a doubt.", "r²SCAN+rVV10": -1.49, "HSE06-D3(BJ)": -1.47, "rev-vdW-DF2": -1.34, "RPBE": -0.87, "ωB97M-V": -1.5}, {"member": "GaF₃", "note": "F* + Sn(acac)₂ → acac* + SnF(acac). acac is acetylacetonate. Its own record lists a doubt.", "r²SCAN+rVV10": -1.46, "HSE06-D3(BJ)": -1.39, "rev-vdW-DF2": -1.28, "RPBE": -0.74, "ωB97M-V": -1.47}], "agreement": {"margin": 0.03, "all methods but RPBE": {"on_each_member's_sign": {"agree": 2, "disagree": 0}, "on_each_pair's_order": {"agree": 0, "disagree": 0, "too_close_to_tell": 1}}, "all methods": {"on_each_member's_sign": {"agree": 2, "disagree": 0}, "on_each_pair's_order": {"agree": 0, "disagree": 0, "too_close_to_tell": 1}}, "HSE06-D3(BJ) against r²SCAN+rVV10": {"on_each_member's_sign": {"agree": 2, "disagree": 0}, "on_each_pair's_order": {"agree": 0, "disagree": 0, "too_close_to_tell": 1}, "mean_difference": 0.045, "mean_absolute_difference_as_percent_of_the_mean_size": 3.1, "mean_absolute_difference_in_changes_between_members_as_percent_of_their_mean_size": 166.7}, "rev-vdW-DF2 against r²SCAN+rVV10": {"on_each_member's_sign": {"agree": 2, "disagree": 0}, "on_each_pair's_order": {"agree": 0, "disagree": 0, "too_close_to_tell": 1}, "mean_difference": 0.165, "mean_absolute_difference_as_percent_of_the_mean_size": 11.2, "mean_absolute_difference_in_changes_between_members_as_percent_of_their_mean_size": 100.0}, "ωB97M-V against r²SCAN+rVV10": {"on_each_member's_sign": {"agree": 2, "disagree": 0}, "on_each_pair's_order": {"agree": 0, "disagree": 0, "too_close_to_tell": 1}, "mean_difference": -0.01, "mean_absolute_difference_as_percent_of_the_mean_size": 0.7, "mean_absolute_difference_in_changes_between_members_as_percent_of_their_mean_size": 0.0}, "RPBE against r²SCAN+rVV10": {"on_each_member's_sign": {"agree": 2, "disagree": 0}, "on_each_pair's_order": {"agree": 0, "disagree": 0, "too_close_to_tell": 1}, "mean_difference": 0.67, "mean_absolute_difference_as_percent_of_the_mean_size": 45.4, "mean_absolute_difference_in_changes_between_members_as_percent_of_their_mean_size": 333.3}}}]}